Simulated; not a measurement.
{"formula": "CuGeAsTe", "space_group": "R3m", "property": "surface energy and work function", "of": {"face": "(0 0 0 1)", "terminations": ["As, with Ge at 0.96 Å beneath it as cut", "Cu, with Te at 0.78 Å beneath it as cut"]}, "method": {"name": "r²SCAN+rVV10 on a slab", "program": "dft", "known_error": "In our r²SCAN tests, work functions were 0.2 eV too low on average and up to 0.7 (37 faces of 16 crystals), and five elements' mean surface energies within 21% of measurement; compounds' are untested."}, "notes": ["The surface stress is rough: in our test on one face of a metal, it went from 0.8 to 1.9 N/m with the mesh and the thickness.", "The cut breaks 6.9 Cu–As (2.34 Å) bonds per nm², for the two new faces together.", "The slab's two sides differ, so its energy and stress are their means, and any pair of numbers is in the order of the terminations.", "The slab is bare and stoichiometric. A learned potential (PET-OMat) chose its cut and starting positions, from which r²SCAN+rVV10 relaxed it, with its middle held. A reconstruction may have been missed, and no other thickness was tried.", "The values leave out spin–orbit coupling."], "structure": {"cell": {"a": 4.093, "c": 20.027}, "sites": [["Cu", "3a", 0, 0, 0], ["Ge", "3a", 0, 0, 0.4977], ["As", "3a", 0, 0, 0.1166], ["Te", "3a", 0, 0, 0.6277]], "relaxed_in": "r²SCAN+rVV10", "starting_structure": "a calculated one from the Alexandria database", "slab": {"atoms": 8, "thickness_A": 13.4, "surface_cell": {"a": 4.09, "b": 4.09, "gamma": 120.0}}}, "values": {"mean_surface_energy_J_per_m2": 0.59, "work_function_eV": [4.83, 3.95], "mean_tensile_surface_stress_averaged_over_directions_N_per_m": -0.7, "outer_atoms_move_out_from_slab_middle_A": [{"As": 0.06}, {"Cu": -0.6}]}, "ground_state": {"method": "r²SCAN+rVV10", "program": "dft", "energy_above_hull_meV_per_atom": 50, "magnetic_order": "none"}, "run_times": {"this_property": ["The learned potential PET-OMat, first guess at the structure, which DFT may not use (4 atoms): 9 s on 4 vCPUs (AMD EPYC).", "The learned potential PET-OMat, screening and relaxations of candidate slabs, 3 runs (at most 112 atoms): from 25 s (1 face) to 2.1 min (12 faces) on 16 vCPUs (AMD EPYC), summing to 3.3 min.", "r²SCAN+rVV10 relaxation in a fixed cell, 2 runs (cell with vacuum, 5 steps): 15 s (8 atoms, 81 k-points) and 6.0 min (20 atoms, 54 k-points) on 4 vCPUs (Intel Xeon).", "r²SCAN+rVV10 single point, 4 runs: from 11 s (8 atoms, 196 k-points, cell with vacuum) to 6.6 min (20 atoms, 112 k-points, cell with vacuum) on 4 vCPUs, summing to 8.2 min.", "r²SCAN+rVV10 relaxation in a fixed cell (32 atoms, 30 k-points, cell with vacuum, 7 steps): 2.0 min on 16 vCPUs (AMD EPYC).", "r²SCAN+rVV10 single point, 2 runs: 44 s (8 atoms, 1,064 k-points) and 87 s (32 atoms, 56 k-points, cell with vacuum) on 16 vCPUs (AMD EPYC).", "Together these used 3.0 vCPU-hours.", "These runs were for 3 cuts of its faces together."]}}